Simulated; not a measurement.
{"formula": "Cd2GeAs4", "space_group": "Pnma", "property": "a calculation that gave no result", "of": {"calculation": "the study of a defect", "settings": {"put": "vacancy", "on": "As", "light": true}}, "method": {"name": "the study of a defect, for the crystal as relaxed in r²SCAN", "program": "dft"}, "caution": "The crystal's structure or ground state is in some doubt; see the notes after the results.", "structure": {"cell": {"a": 7.292, "b": 7.466, "c": 12.738}, "sites": [["Cd", "8d", 0.0948, 0.021, 0.1298], ["Ge", "4c", 0.4184, 0.25, 0.9184], ["As", "4c", 0.0942, 0.25, 0.9622], ["As", "4c", 0.1103, 0.25, 0.4219], ["As", "8d", 0.0439, 0.5108, 0.6749]], "relaxed_in": "r²SCAN", "starting_structure": "a measured one from the Crystallography Open Database"}, "ground_state": {"method": "r²SCAN", "program": "dft", "energy_above_hull_meV_per_atom": 2, "magnetic_order": "none"}, "notes_on_the_results": {"notes": ["The run of HSE06 didn't finish.", "The remaining notes are on the crystal's structure and ground state.", "In r²SCAN, a gap as narrow as this crystal's is often half the real one, or less."]}, "run_times": {"this_calculation": ["r²SCAN single point (28 atoms, 18 k-points): 55 s on 4 vCPUs (Intel Xeon).", "HSE06 single point with band energies, unfinished (28 atoms, 24 k-points, bands at 5 k-points): 15 h on 32 vCPUs (AMD EPYC).", "Together these used 480 vCPU-hours."]}}